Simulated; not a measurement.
{"formula": "PrRh3C", "space_group": "Pm-3m", "property": "surface energy and work function", "of": {"face": "(1 0 0)", "terminations": ["Rh2C, with PrRh at 2.11 Å beneath it as cut", "PrRh, with Rh2C at 2.11 Å beneath it as cut"]}, "method": {"name": "r²SCAN on a slab", "program": "our DFT code", "known_error": "In our r²SCAN tests, work functions were 0.2 eV too low on average and up to 0.7 (37 faces of 16 crystals), and five elements' mean surface energies within 21% of measurement; compounds' are untested."}, "notes": ["The surface stress is rough: in our test on one face of a metal, it went from 0.8 to 1.9 N/m with the mesh and the thickness.", "The cut breaks 22.5 Pr–Rh (2.98 Å), 22.5 Rh–Rh (2.98 Å) and 5.6 Rh–C (2.11 Å) bonds per nm², for the two new faces together.", "The slab's two sides differ, so its energy and stress are their means, and any pair of numbers is in the order of the terminations.", "The slab is bare and stoichiometric. A learned potential (PET-OMat) chose its cut and starting positions, from which r²SCAN relaxed it, with its middle held. A reconstruction may have been missed, and no other thickness was tried.", "The remaining notes are on the crystal's structure and ground state.", "Pr is calculated as trivalent, with its 4f electrons held in the core, so their moment and levels are left out. Its PAW file is pslibrary's, regenerated with an added f projector that was set by agreement with VASP."], "structure": {"cell": {"a": 4.219}, "sites": [["Pr", "1a", 0, 0, 0], ["Rh", "3c", 0, 0.5, 0.5], ["C", "1b", 0.5, 0.5, 0.5]], "relaxed_in": "r²SCAN", "starting_structure": "a calculated one from the Materials Project", "slab": {"atoms": 20, "thickness_A": 16.9, "surface_cell": {"a": 4.22, "b": 4.22, "gamma": 90.0}}}, "values": {"mean_surface_energy_J_per_m2": 1.66, "work_function_eV": [5.24, 3.15], "mean_tensile_surface_stress_averaged_over_directions_N_per_m": 3.8, "outer_atoms_move_out_from_slab_middle_A": [{"Rh": -0.08, "C": 0.0}, {"Pr": 0.18, "Rh": -0.18}]}, "ground_state": {"method": "r²SCAN", "program": "our DFT code", "energy_above_hull_meV_per_atom": 12, "magnetic_order_without_4f_moments": "none"}, "run_times": {"this_property": ["The learned potential PET-OMat, first guess at the structure, which DFT may not use (5 atoms): 9 s on 4 vCPUs (AMD EPYC).", "The learned potential PET-OMat, screening and relaxations of candidate slabs, 3 runs (at most 112 atoms): from 44 s (1 face) to 2.5 min (7 faces) on 16 vCPUs (AMD EPYC), summing to 4.0 min.", "Our DFT code, r²SCAN relaxation in a fixed cell, 4 runs (cell with vacuum): from 18 s (20 atoms, 81 k-points, 5 steps) to 3.7 min (60 atoms, 28 k-points, 15 steps) on 16 vCPUs, summing to 5.2 min.", "Our DFT code, r²SCAN single point, 6 runs: from 18 s (20 atoms, 169 k-points, cell with vacuum) to 2.0 min (50 atoms, 70 k-points, cell with vacuum) on 16 vCPUs, summing to 5.3 min.", "Our DFT code, r²SCAN single point, 2 runs (5 atoms): 8 s (2,704 k-points) and 18 s (2,700 k-points) on 4 vCPUs (AMD EPYC).", "Together these used 3.9 vCPU-hours.", "These runs were for 4 cuts of its faces together."]}}